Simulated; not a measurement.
{"formula": "Ti2Co3Zn", "space_group": "P4/mmm", "property": "relaxed structure and formation energy", "method": {"name": "r²SCAN", "program": "dft", "known_error": "On magnetic metals in our tests, it missed measured formation enthalpies by 0.08 eV per atom and volumes by 2% on average. Its competing phases and elements may have used any of our builds. Put on one zero, their energies agreed within 0.13 meV per atom in nine of ten, but about one magnetic run in fifty ended in another state."}, "notes": ["A learned potential took the relaxation's first steps, and DFT finished it. No distortion of lower symmetry was looked for, except any that an order of spins or orbitals brings, so the crystal may be unstable against one.", "In our tests the cohesive energies of 22 transition metals missed by 0.4 eV per atom on average, and a compound carries its elements' errors in proportion.", "The states at the Fermi level are averaged over about 0.1 eV.", "A label such as Co1 counts that element's sites, in the structure's order.", "The formation energy is relative to ω-Ti (lower in r²SCAN than its usual form), ferromagnetic fcc Co (lower in r²SCAN than its usual form) and hcp Zn.", "Our list of phases has no other structure of this formula, so none was compared.", "r²SCAN puts the magnetic metals Cr, Fe and Co too low in energy beside many of their compounds, so one that has been made can seem unstable, most of all where that element is among its competing phases. In our tests, the formation energies of CoSb, Co₂P, Zr₂Co, HfCo₂, FeGe, FeSi and Cr₃Si lay about 0.1 to 0.2 eV per atom above measured ones, but those of Pt's alloys with Cr or Fe (CrPt₃, FePt, FePt₃ and Fe₃Pt) lay about as far below.", "r²SCAN can give a metal moments that are too large, or that the real one lacks, and can choose the wrong order."], "caution": "Some of these results are doubtful; see the notes after them.", "values": {"formation_energy_eV_per_atom": -0.31, "energy_above_hull_meV_per_atom": 28, "cohesive_energy_eV_per_atom": 4.48, "band_gap_eV": 0.0, "states_at_fermi_level_per_eV_per_atom": 0.58, "unenhanced_sommerfeld_coefficient_mJ_per_K2_per_mol_of_atoms": 1.37, "density_g_per_cm3": 7.36, "volume_Å3_per_atom": 12.71, "magnetic_order": "antiferromagnetic", "kind_of_order_is_decided_in_this_method": false, "net_moment_μB_per_formula_unit": 0.0, "dimensions_of_bonding": 3, "is_polar": false, "nearest_neighbours_Å": {"Ti–Co": 2.51, "Co–Zn": 2.54}, "neighbours": {"Ti": "8 Co (4 at 2.51 and 4 at 2.59 Å), 1 Zn at 2.77 Å and 5 Ti at 2.99 Å", "Co1": "8 Ti at 2.59 Å and 6 Co (2 at 2.85 and 4 at 2.99 Å)", "Co2": "4 Ti at 2.51 Å, 4 Zn at 2.54 Å and 2 Co at 2.83 and 2.85 Å", "Zn": "8 Co at 2.54 Å, 2 Ti at 2.77 Å and 4 Zn at 2.99 Å"}, "lowest_mixture_of_other_formulas": [{"formula": "Ti3Co4Zn", "space_group": "R-3m", "share_of_atoms": 0.667, "formation_energy_eV_per_atom": -0.363, "structure_is_from": "Alexandria"}, {"formula": "TiCo2Zn", "space_group": "Fm-3m", "share_of_atoms": 0.333, "formation_energy_eV_per_atom": -0.288, "structure_is_from": "the Materials Project"}], "energy_above_that_mixture_meV_per_atom": 28}, "structure": {"cell": {"a": 2.991, "c": 8.526}, "sites": [["Ti", "2g", 0, 0, 0.1751], ["Co", "1c", 0.5, 0.5, 0], ["Co", "2h", 0.5, 0.5, 0.3343], ["Zn", "1b", 0, 0, 0.5]], "relaxed_in": "r²SCAN", "before_relaxation": {"source": "a calculated one from the Alexandria database", "space_group": "P4/mmm", "cell": {"a": 2.988, "c": 8.508}, "sites": [["Ti", "2g", 0, 0, 0.1752], ["Co", "1c", 0.5, 0.5, 0], ["Co", "2h", 0.5, 0.5, 0.3283], ["Zn", "1b", 0, 0, 0.5]]}}, "notes_on_the_results": {"notes": ["The hull is built from a list of measured and predicted phases of these elements, in the same method. Most of those were relaxed by a learned potential and then loosely by DFT, which in a few left the potential's cell as it was. Where a further search of such a phase's structure and magnetic order ended lower and lowers the hull, that result counts.", "The magnetic order is undecided, since the lowest states are too close to rank with confidence."]}, "run_times": {"relaxation_and_ground_state": ["The learned potential PET-OMat, first guess at the structure, which DFT may not use (6 atoms): 7 s on 4 vCPUs (Intel Xeon).", "r²SCAN single point, 3 runs (spin-polarised): from 15 s (6 atoms, 128 k-points) to 3.1 min (12 atoms, 294 k-points, light settings) on 4 vCPUs (AMD EPYC), summing to 3.9 min.", "r²SCAN relaxation (6 atoms, 486 k-points, spin-polarised, 7 steps): 26 s on 4 vCPUs (AMD EPYC).", "r²SCAN relaxation, 4 runs (spin-polarised): from 13 s (6 atoms, 486 k-points, 6 steps) to 22 s (12 atoms, 270 k-points, 6 steps) on 16 vCPUs (AMD EPYC), summing to 70 s.", "r²SCAN single point, 14 runs: from 7 s (6 atoms, 588 k-points, light settings) to 32 s (6 atoms, 1,152 k-points, spin-polarised) on 4 vCPUs (AMD EPYC), summing to 4.2 min.", "r²SCAN single point, 6 runs (12 atoms, spin-polarised): from 6 s (576 k-points) to 13 s (400 k-points, light settings) on 16 vCPUs (AMD EPYC), summing to 65 s.", "r²SCAN single point with band energies (12 atoms, 576 k-points, bands at 169 k-points, spin-polarised): 21 s on 16 vCPUs (AMD EPYC).", "Together these used 76 vCPU-minutes."]}}